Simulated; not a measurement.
{"formula": "Pb5Zr4TiO15", "space_group": "P1", "property": "band gap", "method": {"name": "HSE06, without phonons or spin–orbit coupling, but for the values that name the coupling", "program": "dft", "known_error": "In our tests on 25 oxides of early transition metals to which it gave 2 to 4 eV, HSE06 missed the measured gap, mostly an edge of absorption, by 0.4 eV on average, and was usually too wide."}, "notes": ["Whether the gap is direct is left open, since the calculated cell is nearly 10 copies of a smaller one, whose bands it folds together.", "The change that spin–orbit coupling makes to the gap is from HSE06 made self-consistent with it."], "values": {"band_gap_eV": 3.92, "gap_type": null, "least_direct_gap_eV": null, "band_gap_with_spin_orbit_eV": 3.69}, "structure": {"cell": {"a": 5.825, "b": 5.89, "c": 24.029, "alpha": 83.4, "beta": 90.34, "gamma": 59.96}, "sites": [["Pb", "1a", 0, 0, 0], ["Pb", "1a", 0.0568, 0.8181, 0.2904], ["Pb", "1a", 0.1704, 0.603, 0.5921], ["Pb", "1a", 0.2829, 0.4014, 0.898], ["Pb", "1a", 0.3825, 0.2033, 0.1925], ["Pb", "1a", 0.4654, 0.0055, 0.4911], ["Pb", "1a", 0.5763, 0.8034, 0.795], ["Pb", "1a", 0.6695, 0.6128, 0.0954], ["Pb", "1a", 0.7619, 0.404, 0.3856], ["Pb", "1a", 0.8738, 0.2029, 0.6939], ["Zr", "1a", 0.0475, 0.8492, 0.1472], ["Zr", "1a", 0.146, 0.6434, 0.4446], ["Zr", "1a", 0.252, 0.4439, 0.7493], ["Zr", "1a", 0.4387, 0.0493, 0.3431], ["Zr", "1a", 0.5507, 0.8425, 0.6476], ["Zr", "1a", 0.6589, 0.6446, 0.9517], ["Zr", "1a", 0.8461, 0.2439, 0.5459], ["Zr", "1a", 0.9531, 0.0431, 0.8506], ["Ti", "1a", 0.3514, 0.2534, 0.0488], ["Ti", "1a", 0.7457, 0.4535, 0.2441], ["O", "1a", 0.0075, 0.3999, 0.0098], ["O", "1a", 0.0494, 0.4025, 0.5046], ["O", "1a", 0.0565, 0.9001, 0.5018], ["O", "1a", 0.0794, 0.7062, 0.805], ["O", "1a", 0.1003, 0.2053, 0.2906], ["O", "1a", 0.1144, 0.1938, 0.7932], ["O", "1a", 0.1838, 0.0029, 0.6066], ["O", "1a", 0.2332, 0.0059, 0.1021], ["O", "1a", 0.236, 0.4917, 0.1025], ["O", "1a", 0.2819, 0.2985, 0.4009], ["O", "1a", 0.3147, 0.7889, 0.3877], ["O", "1a", 0.3374, 0.7839, 0.8954], ["O", "1a", 0.4074, 0.5973, 0.2025], ["O", "1a", 0.4556, 0.6014, 0.708], ["O", "1a", 0.4641, 0.0968, 0.7056], ["O", "1a", 0.4781, 0.9216, 0.0047], ["O", "1a", 0.5013, 0.4023, 0.0004], ["O", "1a", 0.5312, 0.3875, 0.4886], ["O", "1a", 0.5855, 0.2047, 0.8101], ["O", "1a", 0.6295, 0.2122, 0.2991], ["O", "1a", 0.6346, 0.6964, 0.2961], ["O", "1a", 0.6763, 0.5018, 0.603], ["O", "1a", 0.712, 0.9907, 0.5895], ["O", "1a", 0.707, 1.0014, 0.0952], ["O", "1a", 0.7881, 0.8005, 0.3994], ["O", "1a", 0.8536, 0.7967, 0.9083], ["O", "1a", 0.8512, 0.2954, 0.9095], ["O", "1a", 0.8807, 0.1157, 0.2015], ["O", "1a", 0.9049, 0.5947, 0.1955], ["O", "1a", 0.9396, 0.5856, 0.6906]], "relaxed_in": "r²SCAN", "starting_structure": "a calculated one from the Materials Project"}, "ground_state": {"method": "r²SCAN", "program": "dft", "energy_above_hull_meV_per_atom": 35, "band_gap_eV": 3.04, "band_gap_with_spin_orbit_eV": 3.01, "magnetic_order": "none"}, "run_times": {"this_property": ["HSE06 single point with band energies, 2 runs (50 atoms): 39 s (9 k-points, bands at 2 k-points) and 95 s (16 k-points, bands at 5 k-points) on 32 vCPUs (AMD EPYC).", "HSE06+SOC single point with band energies (50 atoms, 9 k-points, bands at 2 k-points): 5.5 min on 32 vCPUs (AMD EPYC).", "Together these used 4.1 vCPU-hours."]}}